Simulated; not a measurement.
{"formula": "BaRh2Sn2", "space_group": "Fddd", "property": "Bader charges", "method": {"name": "r²SCAN, with Bader's analysis of the density", "program": "our DFT code", "known_error": "In our tests on over 100 crystals, our DFT code's and VASP's mean charges of an element differed by 0.01 e in the median, and by about 0.3 e at most, in perchlorates, where our DFT code's match a calculation with all the electrons."}, "notes": ["A Bader charge is not an oxidation state: in a salt it's usually smaller, and in an alloy it also counts how the atoms share the space.", "Our own script averages the atoms' charges, and gives any maximum of the density on a bond between two like atoms of a non-metal or metalloid to those atoms.", "Electrons between the atoms, as in an electride, count as an atom's unless the density has a maximum there.", "The values leave out spin–orbit coupling."], "values": {"mean_charges_e": {"Ba": 1.34, "Rh": -0.85, "Sn": 0.19}, "mean_basin_volumes_Å3": {"Ba": 27.8, "Rh": 24.0, "Sn": 25.4}}, "structure": {"origin_choice": 2, "cell": {"a": 6.452, "b": 11.417, "c": 13.754}, "sites": [["Ba", "8a", 0.125, 0.125, 0.125], ["Rh", "16g", 0.125, 0.125, 0.5119], ["Sn", "16f", 0.125, 0.4422, 0.125]], "relaxed_in": "r²SCAN", "starting_structure": "a calculated one from the Alexandria database"}, "ground_state": {"method": "r²SCAN", "program": "our DFT code", "energy_above_hull_meV_per_atom": 22, "magnetic_order": "none"}, "notes_on_the_results": {"notes": ["The remaining notes are on the crystal's structure and ground state.", "The crystal lies 22 meV per atom above another structure of this formula, one built by analogy with a form of BaRh₂Ge₂, in space group I4/mmm."]}, "run_times": {"this_property": ["Our DFT code, r²SCAN single point with Bader charges (10 atoms, 8×8×8 k-mesh): 13 s on 16 vCPUs (Intel Xeon)."]}}